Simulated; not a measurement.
{"formula": "CaLa4N4", "space_group": "I4/m", "property": "plasma frequency and Fermi velocity", "method": {"name": "r²SCAN", "program": "The DFT code and BoltzTraP2 26.3.1", "known_error": "In our tests on 28 metals, its plasma frequencies missed the measured ones by 13% in the median and were mostly too high, most of all in the magnets Fe and FeSn, at 1.7 and 2.6 times the measured."}, "notes": ["BoltzTraP2 interpolated the bands from 1155 irreducible k-points. The sums over the Fermi surface are at 300 K, without spin–orbit coupling. The plasma frequency is Drude's, unscreened. All electrons are taken to have one mean free path λ, which isn't calculated. Correlations that make electrons heavier are left out.", "These are the figures of the magnetic order that is given, and can change much with that order.", "The remaining notes are on the crystal's structure and ground state.", "r²SCAN can give a metal moments that are too large, or that the real one lacks, and can choose the wrong order."], "caution": "The crystal's structure or ground state is in some doubt; see the notes after the results.", "values": {"plasma_frequency_eV": 2.53, "rms_fermi_velocity_1e5_m_per_s": 4.35, "resistivity_times_mean_free_path_1e-16_ohm_m2": 34.5, "lowest_plasma_frequency_eV": 2.25, "highest_plasma_frequency_eV": 3.01, "resistivity_times_mean_free_path_along_best_axis_1e-16_ohm_m2": 25.5, "resistivity_times_mean_free_path_along_worst_axis_1e-16_ohm_m2": 41.9, "spin_polarisation_of_current_percent": -1}, "structure": {"cell": {"a": 8.291, "c": 5.327}, "sites": [["Ca", "2a", 0, 0, 0], ["La", "8h", 0.184, 0.385, 0], ["N", "8h", 0.0947, 0.7019, 0]], "relaxed_in": "r²SCAN", "starting_structure": "a calculated one from the Alexandria database"}, "ground_state": {"method": "r²SCAN", "program": "dft", "energy_above_hull_meV_per_atom": 33, "magnetic_order": "ferromagnetic", "kind_of_order_is_decided_in_this_method": false}, "notes_on_the_results": {"notes": ["The plasma frequency is 2.25 eV in the ab plane and 3.01 along c, with a root mean square of 2.53.", "The resistivity times λ is 41.9 × 10⁻¹⁶ Ω m² in the ab plane and 25.5 along c, with a harmonic mean of 34.5.", "The mean plasma frequency is 1.78 eV for the majority spin and 1.80 eV for the minority spin, which add in squares. In these sums the two spins have 0.13 and 0.14 states per eV and atom, with root-mean-square velocities of 4.41 and 4.30 × 10⁵ m/s. With one relaxation time, the current's spin polarisation is 1%, in favour of the minority spin.", "The remaining notes are on the crystal's structure and ground state.", "The magnetic order is undecided, since a rougher run with opposed spins, which are slight within the atomic spheres, ended near or below parallel spins and wasn't followed up."]}, "run_times": {"this_property": ["r²SCAN single point with band energies, 8 runs (9 atoms, 500 k-points, spin-polarised): from 15 s (bands at 60 k-points) to 40 s (bands at 577 k-points) on 16 vCPUs (AMD EPYC), summing to 3.8 min.", "BoltzTraP2, band interpolation and Boltzmann transport, 4 runs (9 atoms, 7 bands): from 4 s (60 irreducible k-points) to 8 s (1,155 irreducible k-points) on 4 vCPUs (AMD EPYC), summing to 20 s.", "Together these used 61 vCPU-minutes."]}}